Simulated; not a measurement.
{"formula": "C7H12O4", "space_group": "P-1", "property": "effective masses", "method": {"name": "r²SCAN+rVV10 without spin–orbit coupling or phonons, as the bare bands' conductivity masses, averaged over each edge's carriers at 300 K", "program": "The DFT code and BoltzTraP2 26.3.1"}, "notes": ["A carrier's mass is the harmonic mean over directions.", "The distance to the next band is the least at one k-point, among the states within 0.1 eV of the edge.", "A density-of-states mass gives the effective density of states at 300 K, and can lie under the conductivity mass where a band isn't parabolic.", "Values are capped at 50 mₑ. A heavier mass is only rough, and the interpolation's noise can make it far too light.", "Coordinates of k are in the reciprocal axes of the conventional cell.", "The remaining notes are on the crystal's structure and ground state.", "In a crystal of molecules, the gap in r²SCAN+rVV10 was typically 35 to 45% narrower than by G₀W₀ in our tests."], "values": {"electron_mass_mₑ": 13, "electron_masses_by_direction_mₑ": {"at 13° from [110]": 8.8, "at 15° from [1−10]": 10, "at 9° from the normal to the ab plane": 49}, "electron_density_of_states_mass_mₑ": 11, "effective_density_of_conduction_states_at_300_K_per_cm3": 8.6e+20, "conduction_bottom_at": "near k = (0.42, 0.01, 0.23)", "distance_to_the_next_conduction_band_eV": 0.18, "hole_mass_mₑ": 23, "hole_masses_by_direction_mₑ": {"at 17° from [110]": 12, "at 18° from [1−10]": 32, "at 17° from the normal to the ab plane": "over 50"}, "hole_density_of_states_mass_mₑ": 17, "effective_density_of_valence_states_at_300_K_per_cm3": 1.7e+21, "valence_top_at": "near k = (0.1, 0.41, 0.32)", "distance_to_the_next_valence_band_eV": 0.0}, "structure": {"cell": {"a": 6.72, "b": 6.7, "c": 8.303, "alpha": 82.55, "beta": 84.46, "gamma": 79.72}, "sites": [["C", "2i", -0.0095, 0.2193, 0.2284], ["C", "2i", 0.0286, 0.373, 0.3367], ["C", "2i", 0.1526, 0.9154, 0.6827], ["C", "2i", 0.1665, 0.5181, 0.2483], ["C", "2i", 0.1903, 0.0968, 0.1631], ["C", "2i", 0.3279, 0.2413, 0.0722], ["C", "2i", 0.3571, 0.4009, 0.1748], ["H", "2i", 0.0907, 0.6997, 0.8762], ["H", "2i", 0.1009, 0.2898, 0.4437], ["H", "2i", 0.1143, 0.5387, 0.6201], ["H", "2i", 0.0877, 0.6139, 0.1484], ["H", "2i", 0.1618, 0.9931, 0.0802], ["H", "2i", 0.2021, 0.62, 0.3298], ["H", "2i", 0.2836, 0.1439, 0.6996], ["H", "2i", 0.2667, 0.0057, 0.2652], ["H", "2i", 0.2555, 0.3217, 0.9637], ["H", "2i", 0.4526, 0.3911, 0.6689], ["H", "2i", 0.4623, 0.7707, 0.4542], ["H", "2i", 0.4761, 0.1597, 0.032], ["O", "2i", 0.1858, 0.0586, 0.7666], ["O", "2i", 0.2323, 0.8931, 0.5459], ["O", "2i", 0.4146, 0.2923, 0.6046], ["O", "2i", 0.4739, 0.5695, 0.802]], "relaxed_in": "r²SCAN+rVV10", "starting_structure": "a measured one from the Crystallography Open Database"}, "ground_state": {"method": "r²SCAN+rVV10", "program": "dft", "energy_above_hull_meV_per_atom": 111, "magnetic_order": "none"}, "notes_on_the_results": {"notes": ["Holes, whose edge lies at a point near k = (0.1, 0.41, 0.32): 12.3 mₑ at 17° from [110], 32.2 at 18° from [1−10] and 62 at 17° from the normal to the ab plane, with a harmonic mean of 23.4. Their density-of-states mass, with all bands and valleys, is 16.6 mₑ. At the edge's own wavevector, the next band lies 0.09 eV lower. Among the states within 0.1 eV of the edge, that vertical distance falls to zero.", "The remaining notes are on the crystal's structure and ground state.", "Its volume ends 10% smaller and its cell's b ends 7% shorter than in the measured structure from which it began. The calculation leaves out thermal and zero-point expansion."], "on_the_method": {"known_error": "We have no test on crystals of molecules or on bands as narrow as its electrons' and holes', whose masses depend strongly on the functional, and whose real carriers often hop as small polarons."}}, "run_times": {"this_property": ["r²SCAN+rVV10 single point with band energies, 5 runs (46 atoms, 32 k-points): from 7 s (bands at 2 k-points) to 51 s (bands at 320 k-points) on 16 vCPUs (Intel Xeon), summing to 2.1 min.", "BoltzTraP2, band interpolation and Boltzmann transport (46 atoms, 6 bands, 343 irreducible k-points): 3 s on 4 vCPUs (AMD EPYC).", "Together these used 35 vCPU-minutes."]}}